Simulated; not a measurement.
{"formula": "CsNa(NH2)2", "space_group": "P3_221", "property": "relaxed structure and formation energy", "method": {"name": "r²SCAN", "program": "dft", "known_error": "On compounds other than oxides and halides in our tests, it missed measured formation enthalpies by 0.06 eV per atom and volumes by 1.6% on average. Its competing phases and elements may have used any of our builds. Put on one zero, their energies agreed within 0.13 meV per atom in nine of ten, but about one magnetic run in fifty ended in another state."}, "notes": ["The hull is built from a list of measured and predicted phases of these elements, in the same method. Most of those were relaxed by a learned potential and then loosely by DFT, which in a few left the potential's cell as it was.", "The formation energy leaves out zero-point energy, which matters with so much hydrogen, and in our tests those of compounds rich in N–H bonds lay 0.06 to 0.19 eV per atom below their measured enthalpies.", "A label such as H1 counts that element's sites, in the structure's order.", "The formation energy is relative to bcc Cs, bcc Na, N₂ molecules and H₂ molecules.", "Our list of phases has no other structure of this formula, so none was compared.", "The gap in r²SCAN is typically 20 to 30% too narrow, by our tests."], "caution": "Some of these results are doubtful; see the notes after them.", "structure": {"cell": {"a": 6.57, "c": 9.156}, "sites": [["Cs", "3a", 0.4813, 0, "2/3"], ["Na", "3b", 0.9725, 0, "1/6"], ["N", "6c", 0.1006, 0.7853, 0.0273], ["H", "6c", 0.0801, 0.6425, 0.9704], ["H", "6c", 0.1364, 0.4084, 0.727]], "relaxed_in": "r²SCAN", "before_relaxation": {"source": "a guess, made by putting other elements into another crystal's structure, and relaxing or resizing it with learned potentials", "space_group": "P3_221", "cell": {"a": 6.631, "c": 8.899}, "sites": [["Cs", "3a", 0.4955, 0, "2/3"], ["Na", "3b", 0.9988, 0, "1/6"], ["N", "6c", 0.1582, 0.8339, 0.0017], ["H", "6c", 0.1126, 0.6773, 0.9534], ["H", "6c", 0.1153, 0.4328, 0.7147]]}}, "values": {"formation_energy_eV_per_atom": -0.418, "energy_above_hull_meV_per_atom": 0, "cohesive_energy_eV_per_atom": 3.0, "band_gap_eV": 2.51, "gap_is_direct": false, "least_direct_gap_eV": 2.63, "density_g_per_cm3": 2.74, "volume_Å3_per_atom": 14.26, "magnetic_order": "none", "dimensions_of_bonding": 3, "is_polar": false, "nearest_neighbours_Å": {"N–H": 1.02, "Na–N": 2.35, "Cs–N": 3.31}, "neighbours": {"Cs": "8 N (4 at 3.31 to 3.32 and 4 at 3.94 to 3.95 Å) [2 more N at 4.19 Å]", "Na": "4 N (2 at 2.35 and 2 at 2.43 Å) [NaN₄, with angles of 98, 99, 100 and 134°]", "N": "2 H at 1.02 Å (103° apart), 2 Na at 2.35 and 2.43 Å (Na–N–Na 80°) and 4 Cs (2 at 3.31 to 3.32 and 2 at 3.94 to 3.95 Å)", "H1": "1 N at 1.02 Å, facing 1 N at 3.09 Å (N–H···N 141°, beyond van der Waals contact)", "H2": "1 N at 1.02 Å, facing 1 N at 3.03 Å (N–H···N 147°, beyond van der Waals contact)"}, "shortest_distances_of_other_pairs_Å": {"Na–Na": 3.07, "Cs–Na": 3.43}, "lowest_mixture_of_other_formulas": [{"formula": "Cs2Na(NH2)3", "space_group": "P4_2/m", "share_of_atoms": 0.75, "formation_energy_eV_per_atom": -0.415, "structure_is_by_analogy": true}, {"formula": "NaNH2", "space_group": "Fddd", "share_of_atoms": 0.25, "formation_energy_eV_per_atom": -0.415, "structure_is_from": "the Materials Project"}], "energy_above_that_mixture_meV_per_atom": -3}, "notes_on_the_results": {"notes": ["DFT reaches this structure both by itself and after a learned potential has taken the relaxation's first steps. No distortion of lower symmetry was looked for, except any that an order of spins or orbitals brings, so the crystal may be unstable against one.", "The crystal's relaxation moved far from the starting structure.", "Through its 4 N, Na shares edges with 2 Na. That count leaves out Cs.", "No moments survive from a start with parallel spins.", "The band gap is indirect, from K to Γ. The least direct gap lies at Γ."]}, "run_times": {"relaxation_and_ground_state": ["The learned potential PET-MAD, first guess at the structure, which DFT may not use (24 atoms): 17 s on 4 vCPUs (AMD EPYC).", "r²SCAN single point, 3 runs (24 atoms): from 25 s (36 k-points, spin-polarised) to 41 s (144 k-points) on 4 vCPUs (Intel Xeon), summing to 93 s.", "r²SCAN relaxation (24 atoms, 36 k-points, 9 steps): 8 s on 16 vCPUs (AMD EPYC).", "r²SCAN relaxation (24 atoms, 18 k-points, 7 steps): 27 s on 4 vCPUs (Intel Xeon).", "r²SCAN single point with band energies (24 atoms, 36 k-points, bands at 47 k-points): 11 s on 16 vCPUs (Intel Xeon).", "r²SCAN single point with band energies (24 atoms, 36 k-points, bands at 8 k-points): 19 s on 4 vCPUs (Intel Xeon).", "Together these used 15 vCPU-minutes."]}}